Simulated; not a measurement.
{"formula": "Cu2HgSiTe3Se", "space_group": "Cm", "property": "band gap", "method": {"name": "HSE06, without phonons or spin–orbit coupling, but for the values that name the coupling", "program": "dft", "known_error": "In our tests on 80 compounds of Cu or Ag, HSE06 missed the measured gap by 0.35 eV on average, and was usually too narrow."}, "notes": ["The change that spin–orbit coupling makes to the gap is from HSE06 made self-consistent with it.", "Coordinates of k are in the reciprocal axes of the conventional cell."], "structure": {"cell": {"a": 8.51, "b": 8.543, "c": 7.121, "beta": 126.05}, "sites": [["Cu", "4b", 0, 0.2365, 0], ["Hg", "2a", 0.5011, 0, 0.4891], ["Si", "2a", 0.0069, 0, 0.4757], ["Te", "2a", 0.6368, 0, 0.2091], ["Te", "4b", 0.1328, 0.2275, 0.7585], ["Se", "2a", 0.0989, 0, 0.2275]], "relaxed_in": "r²SCAN+rVV10", "starting_structure": "a calculated one from the Open Quantum Materials Database"}, "values": {"band_gap_eV": 0.71, "gap_type": "indirect", "valence_top_at": "Γ", "conduction_bottom_at": "zone-boundary point k = (1, 0, −0.5)", "least_direct_gap_eV": 0.81, "least_direct_gap_at": "Γ", "band_gap_with_spin_orbit_eV": 0.56, "least_direct_gap_with_spin_orbit_eV": 0.67}, "ground_state": {"method": "r²SCAN+rVV10", "program": "dft", "energy_above_hull_meV_per_atom": 23, "band_gap_eV": 0.14, "band_gap_with_spin_orbit_eV": 0.0, "magnetic_order": "none"}, "run_times": {"this_property": ["HSE06 single point with band energies, 4 runs (8 atoms): from 27 s (48 k-points, bands at 1 k-point) to 41 s (75 k-points, bands at 2 k-points) on 16 vCPUs (AMD EPYC), summing to 2.2 min.", "HSE06 single point, 2 runs (8 atoms): 67 s (75 k-points) and 70 s (48 k-points) on 16 vCPUs (AMD EPYC).", "HSE06+SOC single point with band energies, 2 runs (8 atoms, 48 k-points): 2.8 min (bands at 3 k-points) and 3.2 min (bands at 5 k-points) on 32 vCPUs (AMD EPYC).", "Together these used 4.4 vCPU-hours."]}}